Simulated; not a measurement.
{"formula": "Ni2TiGa", "space_group": "Fm-3m", "property": "vacancy", "of": {"defect": "Ga vacancy", "ends_as": "Ni on Ga's site beside a vacancy of Ni", "charge": 0}, "method": {"name": "r²SCAN supercell, relaxed in a fixed cell", "program": "dft", "known_error": "In 25 pure metals the vacancy's energy was 0.3 eV from the measured one on average and up to 1.1 eV off; no alloy or metallic compound was checked, and of magnetic compounds only two oxides, whose O vacancies were 0.3 and 0.9 eV too high."}, "notes": ["It is in a supercell of 64 atoms that repeats every 10.1 Å.", "In the compound the chemical potential of Ga is at most its element's, and wherever it is lower, the vacancy costs less by as much."], "values": {"formation_energy_with_its_atom_put_in_its_element_eV": 1.68, "the_same_with_no_atom_moved_eV": 3.19, "element_as": "α-Ga (space group Cmce)", "change_of_net_moment_muB": 0.0}, "structure": {"cell": {"a": 5.833}, "sites": [["Ni", "8c", 0.25, 0.25, 0.25], ["Ti", "4a", 0, 0, 0], ["Ga", "4b", 0.5, 0.5, 0.5]], "relaxed_in": "r²SCAN", "starting_structure": "a measured one from the Crystallography Open Database"}, "ground_state": {"method": "r²SCAN", "program": "dft", "energy_above_hull_meV_per_atom": 0, "magnetic_order": "none"}, "notes_on_the_results": {"notes": ["Relaxing moves the nearest atoms: 8 Ni by between 2.45 Å inwards and 0.25 Å outwards; 6 Ti by 0.15 Å inwards on average. One Ni atom moves into the empty site and leaves its own, so the defect is an antisite beside a vacancy of Ni. The distances that shorten by 0.4 Å or more, to under 3.6 Å, are 3 Ni–Ti from 4.84 to 2.76 Å, 3 Ni–Ni from 4.12 to 2.54 Å and 1 Ni–Ni from 5.05 to 2.70 Å.", "A learned potential (PET-OMat) gave DFT its first guess. It also pushed the atoms around this vacancy to look for other minima, and the lowest that it reached in that way led DFT to the form that counts. Such a search can miss a still lower one. Also relaxed: the same site from the undistorted crystal, 1.38 eV higher (its largest move is Ni's 0.11 Å). That comparison is only on the relaxation's coarser k-points."]}, "run_times": {"this_property": ["The learned potential PET-OMat, relaxations of a supercell with a vacancy (63 atoms, 1 defect position): 34 s on 16 vCPUs (Intel Xeon).", "r²SCAN relaxation in a fixed cell, 3 runs (3×3×3 k-mesh): from 14 s (63 atoms, 7 steps) to 42 s (63 atoms, 5 steps) on 16 vCPUs (AMD EPYC), summing to 94 s.", "r²SCAN single point, 5 runs (63 atoms): from 23 s to 80 s (both of those: 3×3×3 k-mesh, spin-polarised) on 16 vCPUs (AMD EPYC), summing to 4.1 min.", "r²SCAN single point, 3 runs: from 5 s (4 atoms, 432 k-points) to 24 s (63 atoms, 3×3×3 k-mesh) on 4 vCPUs (AMD EPYC), summing to 37 s.", "Together these used 1.7 vCPU-hours.", "Its runs, timed or not, include those on the perfect crystal, but not any shared ones behind its element's energy."]}}